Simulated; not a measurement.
{"formula": "Cu2AuSn4", "space_group": "R-3m", "property": "electric field gradients and quadrupole couplings", "method": {"name": "r²SCAN", "program": "dft", "known_error": "These runs use's own PAW data, which differ from the ground state's."}, "notes": ["The gradients are for atoms at rest. Vzz is the tensor's principal value of largest size. A coupling is the size of eQVzz/h, for the isotope's tabulated quadrupole moment Q (Stone, IAEA, INDC(NDS)-0833, 2021). A site's number counts its element's sites in the structure's order.", "Spin–orbit coupling is left out, which can move the gradients at and beside Au and Sn. In our tests it moved some heavy elements' by next to nothing, and Bi's in Bi₂Se₃ by over half.", "The remaining notes are on the crystal's structure and ground state.", "r²SCAN puts grey tin, the reference for Sn, about 0.1 eV per atom too far below white tin, the metal (against the real difference in Mehl et al., arXiv:2010.07168). So a metal's formation energy can be about 0.1 eV too high for each Sn atom, as our fit to measured intermetallics also finds, with a wide scatter. That changes its energy above the hull only where elemental Sn is a competing phase."], "caution": "Some of these results are doubtful; see the notes after them.", "values": {"sites": {"Cu": {"Vzz_1e21_V_per_m2": -1.31, "asymmetry": 0.0, "isotope": "63Cu", "quadrupole_coupling_size_MHz": 6.99, "highest_NQR_line_MHz": 3.5}, "Au": {"Vzz_1e21_V_per_m2": -11.2, "asymmetry": 0.0, "Vzz_axis": "along c (towards a neighbouring Cu)", "isotope": "197Au", "quadrupole_coupling_size_MHz": 149, "highest_NQR_line_MHz": 74.4}, "Sn1": {"Vzz_1e21_V_per_m2": 2.94, "asymmetry": 0.0}, "Sn2": {"Vzz_1e21_V_per_m2": 5.98, "asymmetry": 0.0}}}, "structure": {"cell": {"a": 4.37, "c": 26.925}, "sites": [["Cu", "6c", 0, 0, 0.0988], ["Au", "3a", 0, 0, 0], ["Sn", "6c", 0, 0, 0.2009], ["Sn", "6c", 0, 0, 0.3843]], "relaxed_in": "r²SCAN", "starting_structure": "a calculated one from the Alexandria database"}, "ground_state": {"method": "r²SCAN", "program": "dft", "energy_above_hull_meV_per_atom": 35, "magnetic_order": "none"}, "notes_on_the_results": {"notes": ["By Löwdin's projections in the DFT code, Au's d orbitals hold 9.62 electrons, and dxy + dx²−y² − (dxz + dyz)/2 − dz² is −0.01, with z along the axis of Vzz. These counts move charge from anions to cations, so they compare only between sites with like neighbours, and to about 0.03 electron. A positive imbalance makes Vzz more positive, but uneven p orbitals, which aren't counted, often outweigh it.", "The gradient at Au is less sure than the known error says. Those of linear gold(I) were 11 to 38% too small, and those of square-planar gold(III) up to 1.9 mm/s off, most of all where the measured one is near zero.", "At Cu, Sn1 and Sn2, a coarser mesh of k-points may change the gradient by up to a quarter, or by 0.04 × 10²¹ V/m² where it is small."]}, "run_times": {"this_property": ["r²SCAN single point with electric field gradients (7 atoms, 2,700 k-points): 82 s on 4 vCPUs (Intel Xeon).", "r²SCAN single point with electric field gradients on a coarser k-mesh as a check (7 atoms, 1,350 k-points): 49 s on 4 vCPUs (Intel Xeon).", "r²SCAN single point (7 atoms, 722 k-points): 28 s on 4 vCPUs (AMD EPYC).", "Together these used 11 vCPU-minutes."]}}